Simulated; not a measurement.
{"formula": "LiSeF5", "space_group": "Cc", "property": "point defect", "of": {"defect": "interstitial Li"}, "method": {"name": "r²SCAN supercell at one k-point, searched from several starting structures in PBEsol, corrected for its size, and set against HSE06's band edges", "program": "VASP 6.6.1, with our DFT code for the band edges and the permittivity, and pydefect 0.10.1 for the correction"}, "notes": ["Charges from +1 to −3 were calculated, in a supercell of 70 atoms whose images lie 9.8 Å apart. There, at one mean-value k-point, away from Γ, VASP relaxed eleven defect structures with PBEsol, and then, with r²SCAN, the best at each charge that the defect held. A relaxation stops, often at its first step in the second functional, once it is predicted to gain under 4 meV more in the first or 8 meV in the second, and that gain is counted. One that runs out of steps may have up to 50 meV left. The size correction (after Kumagai and Oba) uses a static permittivity of 3.4 to 6.6 by axis.", "Only its likeliest places were calculated, so a lower one may have been missed. Only the nearest neighbours are listed, so longer bonds may be left out.", "The remaining notes are on the crystal's structure and ground state.", "The gap of a halide in r²SCAN is typically 25 to 35% too narrow, by our tests."], "caution": "Some of these results are doubtful; see the notes after them.", "values": {"stable_charges": null, "transition_levels": null, "formation_energy_with_fermi_level_at_valence_band_top_eV": null, "formation_energy_with_fermi_level_in_mid_gap_eV": null}, "structure": {"cell": {"a": 8.837, "b": 6.774, "c": 7.077, "beta": 112.14}, "sites": [["Li", "4a", 0, 0.156, 0], ["Se", "4a", 0.224, 0.2759, 0.724], ["F", "4a", 0.0928, 0.3332, 0.8723], ["F", "4a", 0.1459, 0.0149, 0.6926], ["F", "4a", 0.3274, 0.4807, 0.3039], ["F", "4a", 0.3883, 0.2027, 0.6329], ["F", "4a", 0.3586, 0.1935, 0.9544]], "relaxed_in": "r²SCAN", "starting_structure": "a calculated one from the Alexandria database"}, "ground_state": {"method": "r²SCAN", "program": "our DFT code", "energy_above_hull_meV_per_atom": 14, "magnetic_order": "none"}, "notes_on_the_results": {"notes": ["The band edges are HSE06's, by our DFT code, 7.2 eV apart. Aligned by the mean electrostatic potential, HSE06's valence-band top lies 0.70 eV below r²SCAN's, and its conduction-band bottom 0.48 eV above r²SCAN's, whose gap is 5.97 eV with the supercell's settings. Unless it is said below, a deep level stays put while those edges move, so its depth changes by that edge's shift.", "The defect's levels aren't settled, since at a charge of −2 and −3 the whole cell rearranged. Started from the same rearrangement, the perfect supercell gains nothing that matters in PBEsol, so the rearrangement is the defect's own, and reaches too far for this cell.", "The study goes on without counting those runs of the defect, so none of the numbers below is settled. That leaves no calculated state at a charge of −2 and −3, though one there may be stable. It may lie far lower, so any formation energy below may be far too high, and any charge beyond those that were calculated is a guess. As the Fermi level rises through the gap, the defect's charge goes from +1 to −1. (+1/−1) lies 4.39 eV above the valence-band top and 2.77 eV below the conduction-band bottom. It takes more than one electron at once (negative U), and there the charge 0 lies 0.18 eV higher. A missing state could only deepen the donor level.", "At a charge of +1, it has 4 F at 1.90 to 2.09 Å, and one Li atom has moved 1.3 Å away from it. At a charge of −1, it has 5 F at 1.80 to 2.10 Å, and 2 F atoms have moved 1.6 to 1.8 Å off their sites.", "Formation energy, not settled: 0.96 eV with the Fermi level in mid-gap (−2.62 eV at the valence-band top and −1.00 eV at the conduction-band bottom), under the conditions of growth that favour the defect most, with a chemical potential, counted from the element at 0 K, of −4.09 eV for Li, in equilibrium with elemental Se, solid LiF from the Materials Project and solid SeF₄ from the Materials Project. Under the conditions that favour it least, it costs 0.60 eV more. Where the energy is below zero, the defect would form until it had moved the Fermi level. These energies put the crystal 14 meV per atom above its competing phases of other formulas, which is within the functional's error, so it is taken as level with them, which narrows the chemical potentials' range or fixes them.", "At a charge of −1 the defect can capture a hole from the valence-band top, which frees 4.21 eV. Its luminescence isn't settled, since its levels aren't, so these numbers are only for information. The atoms then rearrange, by 22.7 amu^½ Å in mass-weighted distance, and give 1.31 eV to phonons, so the emission peaks at 2.90 eV. Of that relaxation, 0.41 eV is the correction for the cell's size, mostly for the ions' polarisation beyond it. The motion and its forces are only those within the cell. An atom moves by 1.5 Å or more, so that distance is too long if a like site lies nearer. By the forces that set off that motion, the phonons' mean energy is 52 meV, and so the Huang–Rhys factor is 25. That makes the band 0.61 eV wide at half its height in the cold, and 0.70 eV at 300 K. The two states' parabolas cross 1.6 eV up, which is the classical barrier to capture without light. Any error in HSE06's gap passes into these energies. This capture is at the level (0/−1), 4.21 eV above the valence-band top and 2.95 eV below the conduction-band bottom. That isn't among the levels above, since the state at a charge of 0 misses being stable by 0.18 eV where it comes nearest. In that state, with one unpaired electron and 64% of the atoms' spin on one Se, it has 5 F at 1.84 to 2.24 Å, and one Li atom has moved 1.4 Å away from it.", "At a charge of 0, −1, −2 and −3 at least one starting structure didn't settle, or rearranged the whole cell, and is left out. At a charge of −1 the defect has more electrons than its kind usually holds. The extra electrons may be trapped on the host's atoms beside it, and no run shows whether they would be lower if trapped far away.", "These further numbers aren't settled. A state at a charge of −3 isn't counted, since the whole cell rearranged. If it is counted, then by r²SCAN's own states, at +1, 0, −1 and −3, (−1/−3) lies 2.02 eV below the conduction-band bottom.", "The remaining notes are on the crystal's structure and ground state.", "The crystal's relaxation moved far from the starting structure."], "on_the_method": {"known_error": "This sort of defect wasn't checked systematically, but donors' levels deeper than 0.1 eV were 0.4 eV from measured ones on average, and anion vacancies' 0.6 eV; formation energies were 0.5 eV off for Schottky and Frenkel pairs, nearly all in halides, and a like calculation of neutral oxygen vacancies was 0.8 eV off."}}, "run_times": {"this_property": ["Our DFT code, r²SCAN single point (14 atoms, 48 k-points): 17 s on 4 vCPUs (Intel Xeon).", "Our DFT code, HSE06 single point with band energies (14 atoms, 30 k-points, bands at 4 k-points): 98 s on 16 vCPUs (Intel Xeon).", "Our DFT code, r²SCAN single point with band energies (14 atoms, 128 k-points, bands at 4 k-points): 28 s on 4 vCPUs (Intel Xeon).", "Our DFT code, r²SCAN DFPT Γ-point phonons, permittivity and Born charges with their ground state (14 atoms, 48 k-points, further k-points of its own for the field's response): 36 s on 16 vCPUs (Intel Xeon).", "pydefect, finite-size charge corrections, 13 runs: 1 to 3 s each on 4 vCPUs (AMD EPYC), summing to 29 s.", "Its runs, timed or not, include those on the perfect crystal, and any on an element, but not those behind its hull of competing phases."]}}